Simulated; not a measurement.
{"formula": "Ca3Mg9Pd2", "space_group": "Immm", "property": "Bader charges", "method": {"name": "r²SCAN, with Bader's analysis of the density", "program": "our DFT code", "known_error": "In our tests on over 100 crystals, our DFT code's and VASP's mean charges of an element differed by 0.01 e in the median, and by about 0.3 e at most, in perchlorates, where our DFT code's match a calculation with all the electrons."}, "notes": ["Sites are numbered by element in the order of the structure's list, and are given only where an element's atoms differ by 0.05 e or more.", "A Bader charge is not an oxidation state: in a salt it's usually smaller, and in an alloy it also counts how the atoms share the space.", "Our own script averages the atoms' charges, and gives any maximum of the density on a bond between two like atoms of a non-metal or metalloid to those atoms.", "Electrons between the atoms, as in an electride, count as an atom's unless the density has a maximum there."], "values": {"mean_charges_e": {"Ca": 1.28, "Mg": 0.46, "Pd": -3.97}, "charges_of_unlike_sites_e": {"Ca1": 1.18, "Ca2": 1.33, "Mg1": 1.12, "Mg2": 0.69, "Mg3": 0.06}, "mean_basin_volumes_Å3": {"Ca": 16.6, "Mg": 19.9, "Pd": 54.9}}, "structure": {"cell": {"a": 4.908, "b": 11.147, "c": 12.377}, "sites": [["Ca", "2a", 0, 0, 0], ["Ca", "4i", 0, 0, 0.3052], ["Mg", "2d", 0.5, 0, 0.5], ["Mg", "8l", 0, 0.2822, 0.1258], ["Mg", "8l", 0, 0.3598, 0.3688], ["Pd", "4h", 0, 0.1624, 0.5]], "relaxed_in": "r²SCAN", "starting_structure": "a calculated one from the Alexandria database"}, "ground_state": {"method": "r²SCAN", "program": "our DFT code", "energy_above_hull_meV_per_atom": 107, "magnetic_order": "none"}, "run_times": {"this_property": ["Our DFT code, r²SCAN single point with Bader charges (14 atoms, 320 k-points): 26 s on 16 vCPUs (Intel Xeon)."]}}